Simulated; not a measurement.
{"formula": "CaZn3", "space_group": "Pnma", "property": "optical response and colour of a metal", "method": {"name": "r²SCAN", "program": "dft", "known_error": "In our tests on 21 metals, its reflectance near 633 nm missed the measured one by 4 percentage points in the median, but by 19 to 28 in copper, TiN and AuAl₂, and in an earlier test by 38 in VN."}, "notes": ["The spectrum is that of independent particles, without local fields or spin–orbit coupling. The free electrons' damping isn't calculated, but taken as 0.1 eV. The transitions between bands are smeared by 0.1 eV, and their lifetimes, which would smooth peaks and dips, are left out.", "A reflectance is a flat surface's at normal incidence, and the colour is that of its mirror reflection in daylight. They and ε are means over polarisations. The film is free-standing and has that mean ε, and the sunlight is AM1.5G. The sphere is far smaller than the wavelength, and a value for a range is a mean over photon energy. The dip is the lowest clear local minimum from 390 to 750 nm, and its place is only rough.", "The lowest plasmon is taken as the first energy at which ε₁ rises through zero with an ε₂ under 2, or under 5 if that zero is sharp. The strongest peak of energy loss can lie far higher. Over 8 eV ε₁ often grazes zero, so the plasmon can be many eV wide, and another zero could have counted. Its energy hasn't been tested against measurement."], "caution": "The crystal's structure or ground state is in some doubt; see the notes after the results.", "structure": {"cell": {"a": 6.822, "b": 4.409, "c": 9.998}, "sites": [["Ca", "4c", 0.2167, 0.25, 0.1671], ["Zn", "4c", 0.0922, 0.25, 0.857], ["Zn", "4c", 0.2754, 0.25, 0.4597], ["Zn", "4c", 0.4631, 0.25, 0.8998]], "relaxed_in": "r²SCAN", "starting_structure": "a calculated one from the Alexandria database"}, "values": {"unscreened_plasma_energy_of_free_electrons_eV": 4.63, "least_unscreened_plasma_energy_over_polarisations_eV": 4.26, "polarisation_of_plasmon_and_onset": "along b", "lowest_plasmon_eV": 11.42, "interband_onset_eV": null, "reflectance_percent": {"450 nm": 62, "550 nm": 60, "633 nm": 64, "650 nm": 65}, "permittivity_at_633_nm": {"ε1": -9.0, "ε2": 18}, "dip_in_reflectance": {"wavelength_nm": 410, "reflectance_percent": 59}, "interband_ε2": {"0.5 eV": 113, "0.75 eV": 65, "1 eV": 39, "1.25 eV": 24, "1.5 eV": 16, "2 eV": 17, "3 eV": 11, "5 eV": 4.0}, "plasmonic_quality_−ε1/ε2_at_633_nm": 0.49, "colour_CIELAB": {"L*": 83, "a*": 3, "b*": 0, "C*": 3}, "sunlight_absorbed_by_an_opaque_piece_percent": 31, "daylight_through_a_10_nm_film_percent": 25, "width_of_hyperbolic_range_eV": 0.0, "absorption_of_a_small_sphere_in_water_um2_per_um3": {"400 to 700 nm": 17, "700 to 1350 nm": 4.6}, "mean_interband_ε2_from_800_to_2500_nm": 46}, "ground_state": {"method": "r²SCAN", "program": "dft", "energy_above_hull_meV_per_atom": 25, "magnetic_order": "none"}, "notes_on_the_results": {"notes": ["The free electrons' plasma energy is 4.63 eV (4.8 along a, 4.8 along b and 4.3 along c). The plasmon is given for light polarised along b, where the crystal conducts best. That polarisation's ε₁ first rises through zero at 1.57 eV, but with an ε₂ of 20 that is too damped to count as a plasmon. The lowest zero that is sharp, or has little loss, is the plasmon at 11.42 eV.", "For light polarised along b, the ε₂ of the transitions between bands is already over 1 at 0.3 eV, the lowest energy that is looked at, so no onset is given. A clear window, in which it stays under 1 just above the plasmon, is looked for only where the plasmon lies under 5 eV.", "At 633 nm, depending on the polarisation, it reflects 69% along a, 64% along b and 60% along c, a contrast of 9 points.", "The absorption of a small sphere of it in water has no strong, clear peak between 0.5 and 5 eV, but rises to 133 μm² per μm³ by 5 eV. The sphere's plasmon needs ε₁ near −3.5 and a small ε₂.", "From 1.58 eV to 1.65 eV, ε₁ is negative for one polarisation and positive for another. But to count as hyperbolic it has to be larger in size than ε₂ in both, and no such range is 0.05 eV wide. Within that stretch it comes nearest at 1.60 eV, where ε is −19 + 13i along a, 0.87 + 21i along b and −4.8 + 20i along c.", "The remaining notes are on the crystal's structure and ground state.", "Learned potentials relaxed some other structures of this formula and put them higher, and DFT didn't calculate them, so one may still be lower."]}, "run_times": {"this_property": ["r²SCAN single point with independent-particle optics (16 atoms, 210 k-points, 105-point k-mesh for the optics, 203 bands, k·p interpolation between the k-points): 53 s on 16 vCPUs (AMD EPYC)."]}}